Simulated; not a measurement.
{"formula": "C12H11CdN5O6", "space_group": "P-1", "property": "relaxed structure and formation energy", "method": {"name": "r²SCAN+rVV10", "program": "dft", "known_error": "On molecular and organic crystals with hydrogen in our tests, none with a Hubbard U, it put 14 formation energies 0.1 eV per atom below their measured enthalpies, and made volumes 5% too small, on average. Its competing phases and elements may have used any of our builds. Put on one zero, their energies agreed within 0.13 meV per atom in nine of ten, but about one magnetic run in fifty ended in another state."}, "notes": ["The hull is built from a list of measured and predicted phases of these elements, in the same method. Most of those were relaxed by a learned potential and then loosely by DFT, which in a few left the potential's cell as it was.", "The formation energy leaves out zero-point energy, which matters with so much hydrogen.", "The cohesive energy is relative to free atoms, and not to free molecules.", "An organic compound can lie far above the hull and still keep, since its bonds change only over high barriers.", "The groups are judged by their atoms' distances, and leave out bonds to metals.", "A label such as C1 counts that element's sites, in the structure's order.", "The formation energy is relative to hcp Cd, graphite, O₂ molecules, N₂ molecules and H₂ molecules.", "Our list of phases has no other structure of this formula, so none was compared.", "In a crystal of molecules, the gap in r²SCAN+rVV10 was typically 35 to 45% narrower than by G₀W₀ in our tests."], "structure": {"cell": {"a": 7.63, "b": 8.079, "c": 12.829, "alpha": 79.28, "beta": 77.9, "gamma": 68.95}, "sites": [["Cd", "2i", 0.1585, 0.1846, 0.2418], ["C", "2i", 0.0761, 0.4114, 0.7943], ["C", "2i", 0.1734, 0.6502, 0.4309], ["C", "2i", 0.1766, 0.7936, 0.3531], ["C", "2i", 0.1864, 0.2356, 0.7825], ["C", "2i", 0.1861, 0.5091, 0.6204], ["C", "2i", 0.1906, 0.659, 0.5356], ["C", "2i", 0.2164, 0.8113, 0.5568], ["C", "2i", 0.2217, 0.9469, 0.4739], ["C", "2i", 0.2982, 0.1965, 0.6839], ["C", "2i", 0.2975, 0.3349, 0.6016], ["C", "2i", 0.4351, 0.3149, 0.9473], ["C", "2i", 0.4612, 0.8492, 0.0975], ["O", "2i", 0.0222, 0.2803, 0.07], ["O", "2i", 0.0756, 0.9029, 0.8056], ["O", "2i", 0.1811, 0.8322, 0.9583], ["O", "2i", 0.3462, 0.3778, 0.1835], ["O", "2i", 0.3726, 0.2377, 0.3441], ["O", "2i", 0.4721, 0.5774, 0.7226], ["N", "2i", 0.0803, 0.818, 0.8999], ["N", "2i", 0.0752, 0.5464, 0.7153], ["N", "2i", 0.1991, 0.9402, 0.3742], ["N", "2i", 0.3802, 0.9809, 0.1343], ["N", "2i", 0.4187, 0.3474, 0.2682], ["H", "2i", 0.0146, 0.5544, 0.1304], ["H", "2i", 0.1584, 0.7931, 0.2716], ["H", "2i", 0.1545, 0.534, 0.4106], ["H", "2i", 0.1822, 0.132, 0.8489], ["H", "2i", 0.2351, 0.8221, 0.6363], ["H", "2i", 0.2422, 0.0669, 0.4872], ["H", "2i", 0.2907, 0.3168, 0.9807], ["H", "2i", 0.3835, 0.3108, 0.5236], ["H", "2i", 0.386, 0.06, 0.672], ["H", "2i", 0.432, 0.4265, 0.884], ["H", "2i", 0.5054, 0.3235, 0.0108]], "relaxed_in": "r²SCAN+rVV10", "before_relaxation": {"source": "a measured one from the Crystallography Open Database", "space_group": "P-1", "cell": {"a": 7.874, "b": 8.144, "c": 12.957, "alpha": 78.8, "beta": 78.68, "gamma": 68.58}, "sites": [["Cd", "2i", 0.1578, 0.1862, 0.2427], ["C", "2i", 0.0761, 0.4072, 0.7919], ["C", "2i", 0.1618, 0.6595, 0.4345], ["C", "2i", 0.1627, 0.8024, 0.3572], ["C", "2i", 0.1854, 0.234, 0.7806], ["C", "2i", 0.1857, 0.5111, 0.6219], ["C", "2i", 0.1868, 0.6637, 0.5374], ["C", "2i", 0.2176, 0.8121, 0.5575], ["C", "2i", 0.22, 0.9476, 0.4752], ["C", "2i", 0.297, 0.1999, 0.6849], ["C", "2i", 0.297, 0.3394, 0.6045], ["C", "2i", 0.4502, 0.3126, 0.9485], ["C", "2i", 0.4519, 0.8473, 0.1012], ["O", "2i", 0.038, 0.2817, 0.0711], ["O", "2i", 0.0701, 0.8946, 0.8096], ["O", "2i", 0.1654, 0.8139, 0.9646], ["O", "2i", 0.3391, 0.374, 0.1871], ["O", "2i", 0.3634, 0.2391, 0.347], ["O", "2i", 0.4916, 0.5729, 0.719], ["N", "2i", 0.0687, 0.808, 0.9029], ["N", "2i", 0.0734, 0.5462, 0.7147], ["N", "2i", 0.1904, 0.9468, 0.376], ["N", "2i", 0.3767, 0.9725, 0.1408], ["N", "2i", 0.4074, 0.3479, 0.2714], ["H", "2i", 0.0015, 0.5695, 0.1426], ["H", "2i", 0.1428, 0.7986, 0.2878], ["H", "2i", 0.1443, 0.5589, 0.4176], ["H", "2i", 0.1843, 0.1403, 0.837], ["H", "2i", 0.2366, 0.8196, 0.6264], ["H", "2i", 0.2437, 0.047, 0.489], ["H", "2i", 0.319, 0.3274, 0.9652], ["H", "2i", 0.3724, 0.3179, 0.5382], ["H", "2i", 0.373, 0.0816, 0.6744], ["H", "2i", 0.4658, 0.416, 0.8999], ["H", "2i", 0.4997, 0.3025, 0.0141]]}}, "values": {"formation_energy_eV_per_atom": -0.159, "energy_above_hull_meV_per_atom": 439, "cohesive_energy_eV_per_atom": 4.75, "band_gap_eV": 3.15, "gap_is_direct": true, "least_direct_gap_eV": 3.15, "density_g_per_cm3": 2.01, "volume_Å3_per_atom": 10.23, "magnetic_order": "none", "covalent_groups_of_non_metals_per_formula_unit": {"C10H8N2": 1, "C2H3N": 1, "NO3": 2}, "dimensions_of_bonding": 0, "is_polar": false, "nearest_neighbours_Å": {"C–H": 1.08, "C–N": 1.15, "O–N": 1.23, "C–C": 1.38, "Cd–N": 2.31}, "neighbours": {"Cd": "3 N (1 at 2.31, 1 at 2.33 and 1 at 2.34 Å) and 4 O at 2.36 to 2.51 Å [2 more N at 2.84 to 2.85 Å]", "C1, C3 and C8": "1 H at 1.08 Å, 1 N at 1.34 Å and 1 C at 1.38 Å (N–C–C 122 to 123°)", "C2, C4, C7, C9 and C10": "1 H at 1.08 to 1.09 Å and 2 C at 1.38 to 1.40 Å (C–C–C 119°)", "C5": "1 N at 1.35 Å and 2 C at 1.39 and 1.48 Å", "C6": "3 C (1 at 1.39, 1 at 1.40 and 1 at 1.48 Å)", "C11": "3 H at 1.09 Å and 1 C at 1.43 Å", "C12": "1 N at 1.15 Å and 1 C at 1.43 Å (N–C–C 179°)", "O1, O2, O4 and O5": "1 N at 1.26 to 1.28 Å and 1 Cd at 2.36 to 2.51 Å (N–O–Cd 92 to 98°)", "O3 and O6": "1 N at 1.23 Å", "N1 and N5": "3 O at 1.23 to 1.28 Å", "N2 and N3": "2 C at 1.34 to 1.35 Å (119° apart) and 1 Cd at 2.33 to 2.34 Å", "N4": "1 C at 1.15 Å and 1 Cd at 2.31 Å (C–N–Cd 160°)", "H1, H2, H3, H4, H5, H6, H7, H8, H9, H10 and H11": "1 C at 1.08 to 1.09 Å"}, "lowest_mixture_of_other_formulas": [{"formula": "NH4CH2O2N", "space_group": "Ibam", "share_of_atoms": 0.471, "formation_energy_eV_per_atom": -0.731, "structure_is_from": "the Materials Project"}, {"formula": "C", "share_of_atoms": 0.243}, {"formula": "CdCO3", "space_group": "R-3c", "share_of_atoms": 0.143, "formation_energy_eV_per_atom": -1.547, "structure_is_from": "the Materials Project"}, {"formula": "C3H6N6", "space_group": "P2_1/c", "share_of_atoms": 0.143, "formation_energy_eV_per_atom": -0.23}], "energy_above_that_mixture_meV_per_atom": 439}, "measured": ["Measured at 150 K: a = 7.874 Å, b = 8.144 Å, c = 12.957 Å, α = 78.80°, β = 78.68° and γ = 68.58° (Journal of the American Chemical Society, 2003; COD 4113776). The relaxed volume is 4.7% smaller. In the measured cell, the relaxed fractional coordinates put every atom but H within 0.23 Å of its measured place, and every H within 0.35 Å. A measured place of H is often rough, above all where it was found with X-rays, which hardly see H and put it too near the atom that it is bonded to."], "notes_on_the_results": {"notes": ["DFT reaches this structure both by itself and after a learned potential has taken the relaxation's first steps. No distortion of lower symmetry was looked for, except any that an order of spins or orbitals brings, so the crystal may be unstable against one.", "Through its 4 O, Cd shares edges with 2 N. Through their 3 O, N1 and N5 each share an edge with 1 Cd. That count leaves out C.", "The strongest bonds, judged by their lengths, form separate Cd₂C₂₄O₁₂N₁₀H₂₂ groups, and the shortest contact between those is O–H at 2.22 Å. Between atoms other than H it is C–O at 3.02 Å.", "No moments survive from a start with parallel spins.", "The band gap is direct, at a point near k = (0.56, 0.27, 0.11). The valence bands are as high at the zone-boundary point k = (0.5, 0.5, 0.5), to within 0.01 eV. Here k is in the reciprocal axes of the conventional cell."]}, "run_times": {"relaxation_and_ground_state": ["The learned potential PET-MAD, first guess at the structure, which DFT may not use (70 atoms): 43 s on 4 vCPUs (Intel Xeon).", "r²SCAN+rVV10 single point, 2 runs (70 atoms, 18 k-points, spin-polarised): 14 to 24 s each on 16 vCPUs.", "r²SCAN+rVV10 relaxation, 4 runs (70 atoms): from 22 s (60 k-points, 2 steps) to 2.0 min (18 k-points, 17 steps) on 16 vCPUs, summing to 4.0 min.", "r²SCAN+rVV10 single point with band energies, 2 runs (70 atoms, 18 k-points): 17 s (bands at 52 k-points) and 31 s (bands at 96 k-points) on 16 vCPUs (AMD EPYC).", "Together these used 90 vCPU-minutes."]}}